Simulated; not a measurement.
{"material": "amorphous SiO₂/largely crystalline HfO₂ with an oxide layer of 75% Mo and 25% La", "family": "dipole layers between amorphous silica and largely crystalline hafnia", "design": {"dopant": "Mo", "codopant": "La", "share": 25}, "added_cations_1e14_per_cm2": {"La": 1.81, "Mo": 5.44}, "method": "Learned potentials made this structure. NEP89 quenched the two films, and PET-MAD relaxed them, and then, with every mass set to 25 u, melted the middle of the stack at 5000 K, held it at 3200 K for 4.5 ps, cooled it to 1400 K in 9 ps and then to 100 K, and relaxed it. r²SCAN at 500 eV (PAW, Γ point, dipole correction) then relaxed it for up to 12 steps, towards 0.12 eV/Å. Atoms tagged 0 stayed where the potentials put them, and those tagged 2 moved as one body. The undoped stacks' and crystalline oxides' values were calculated beforehand in the DFT code, with the same PAW files. A threshold shift is the vacuum step of a blank, which is the same stack with a layer of HfO₂, less this stack's.", "check_against_measurements": "This method missed its check: for six elements, differences between mean shifts were 0.32 V off, where 0.25 was allowed and predicting no change gives 0.44. That supports a large change's direction, and not its size. The other quantities are unchecked. No measured shift was compared for Mo.", "limits": "There is no silicon channel, gate metal or fixed charge, and the layer was put at the interface by hand. The potentials have no explicit long-range electrostatics. PET-MAD's energies favour large dipoles more than r²SCAN's do, so it probably exaggerates differences between layers. The slab's free faces can set its gap. The melt's height is fixed by an assumed volume for each oxide, which the added thickness mostly repeats.", "note": "This is one small glass. Its step scatters from glass to glass by 0.6 to 1.2 V, depending on the layer, so only the mean of many is a prediction. A state's shares are as the DFT code divides it among the atoms, and another division would give other shares.", "zero_of_the_shifts": "The blank only adds HfO₂ to HfO₂, which should shift nothing, yet its vacuum step lies 0.26 ± 0.05 V from that of the stack with no layer, for an unknown cause. So the zero of these shifts is unsure by about that much, and those from the blank were mostly more negative than the measured ones.", "threshold_shift_of_all_cells_V": {"mean": -0.326, "standard_error": 0.084, "cells": 125, "mean_from_the_stack_with_no_layer": -0.053}, "r2SCAN": {"vacuum_step_hafnia_less_silica_eV": -1.699, "slab_gap_eV": 2.119, "highest_filled_state_shares": {"O": 0.95, "Si": 0.0, "Hf": 0.05, "La": 0.0, "Mo": 0.0}, "lowest_empty_state_shares": {"O": 0.36, "Si": 0.0, "Hf": 0.04, "La": 0.0, "Mo": 0.6}, "threshold_shift_V": -0.13, "largest_force_left_eV_per_angstrom": 0.107, "dopants": {"La": {"effective_coordination_number": 4.19, "oxygen_bond_angstrom": 2.352, "share_of_its_oxygens_on_Si": 0.22, "share_of_its_oxygens_on_Hf": 0.22}, "Mo": {"effective_coordination_number": 4.14, "oxygen_bond_angstrom": 1.801, "share_of_its_oxygens_on_Si": 0.0, "share_of_its_oxygens_on_Hf": 0.6}}, "Si_O_Si_bridges": 47, "oxygens_on_one_Si": 2, "O_O_bonds": 0}, "structure_from_the_learned_potentials": {"cell_angstrom": [10.5, 10.5, 31.0], "elements": "O O Si O O Si O O O O Si Si O Si O O Si Si Si O Si O O O Si Si O O O O Si Si O O O O Si O O O O O Si O Si Si O Si O O O O Si O O O O O O O O Si O Si Si Si O O Si O O O O O Hf O O O O O O Hf Hf Hf Hf O Hf Hf O O O O O O O Hf O Hf O O O O O O Hf O Hf Hf O O Hf O Hf O O O O O Hf Hf Hf O O Hf O O O Hf O O O Hf Hf O O Hf O O O O Hf Hf O O O La O O Mo O O Mo O O O O O Mo O O Mo O O O O Mo La O O O O O Mo", "tags": "10011100110111100111001010010100011010000001010000110001011001111111010121122121211112211111222221211221122211222122111111112222111221221211222211111111111111111111111111111", "positions_angstrom": [[1.174, 5.425, 11.997], [4.109, 6.675, 7.609], [1.584, 4.051, 8.132], [9.057, 9.419, 12.367], [7.095, 5.6, 11.369], [1.582, 4.025, 11.272], [2.352, 7.379, 5.856], [8.678, 5.124, 7.749], [3.501, 2.037, 10.127], [8.776, 3.415, 9.818], [1.629, 8.667, 6.576], [8.471, 5.708, 12.187], [0.638, 7.933, 12.75], [1.602, 8.765, 9.77], [6.734, 0.017, 12.35], [1.655, 8.47, 8.202], [7.398, 9.168, 8.665], [1.782, 6.911, 12.111], [8.114, 10.469, 11.538], [3.835, 0.883, 19.588], [3.836, 0.393, 6.434], [2.869, 3.189, 7.664], [3.051, 7.021, 13.065], [0.127, 3.354, 7.968], [4.552, 7.388, 12.53], [7.943, 5.652, 6.385], [7.91, 9.407, 5.565], [0.089, 8.957, 10.327], [6.96, 10.434, 7.745], [2.153, 7.508, 10.636], [5.672, 6.67, 8.028], [6.789, 10.482, 6.124], [5.194, 10.15, 5.884], [2.445, 10.124, 10.001], [4.559, 9.035, 12.404], [5.534, 3.272, 6.79], [9.938, 8.269, 11.651], [0.074, 8.82, 6.088], [6.182, 8.06, 8.724], [6.534, 6.389, 6.697], [7.602, 4.289, 5.513], [2.514, 9.981, 6.182], [3.943, 3.288, 6.434], [5.042, 10.432, 10.296], [9.007, 8.393, 6.291], [5.191, 10.446, 11.921], [3.984, 0.674, 8.039], [2.973, 6.073, 6.603], [8.116, 2.613, 7.416], [3.692, 1.853, 5.68], [0.455, 2.863, 11.325], [1.83, 4.365, 9.713], [9.042, 3.619, 8.263], [3.614, 4.779, 5.78], [7.008, 1.477, 5.48], [4.726, 6.53, 11.123], [8.846, 6.849, 5.738], [2.869, 3.51, 12.116], [8.99, 4.16, 12.248], [8.65, 8.45, 7.889], [5.913, 5.393, 8.997], [3.715, 0.539, 9.591], [8.763, 1.445, 11.494], [9.339, 2.94, 11.259], [4.108, 2.694, 11.479], [5.713, 5.312, 10.643], [9.279, 6.846, 11.282], [5.232, 3.804, 11.08], [7.038, 2.917, 6.25], [7.859, 9.758, 10.093], [1.665, 5.462, 7.354], [4.556, 1.397, 12.385], [0.479, 5.905, 25.514], [9.321, 2.371, 21.878], [3.003, 4.198, 21.437], [8.12, 7.646, 23.505], [5.399, 0.651, 23.7], [0.845, 2.34, 18.446], [8.164, 2.394, 25.46], [5.792, 9.244, 17.988], [0.474, 2.405, 25.519], [4.818, 9.501, 19.878], [2.753, 7.593, 21.408], [0.736, 4.97, 16.746], [5.359, 6.107, 19.977], [0.472, 9.408, 25.52], [6.872, 4.146, 25.087], [7.942, 7.516, 21.386], [8.889, 9.434, 21.632], [3.952, 9.231, 21.722], [8.384, 9.643, 18.397], [6.837, 5.699, 21.31], [8.12, 4.143, 23.502], [8.164, 9.391, 25.466], [5.399, 4.151, 23.697], [1.622, 7.656, 25.091], [0.149, 0.653, 23.703], [2.152, 0.422, 18.452], [2.87, 7.662, 23.504], [4.146, 2.568, 21.804], [9.689, 4.016, 19.966], [8.12, 0.642, 23.507], [5.399, 7.654, 23.699], [8.426, 2.616, 17.395], [5.262, 2.347, 20.105], [0.147, 7.655, 23.704], [4.284, 2.401, 23.986], [6.87, 7.646, 25.09], [6.754, 2.52, 21.656], [2.654, 4.212, 16.618], [1.62, 0.656, 25.094], [8.169, 5.89, 25.46], [9.535, 2.4, 23.989], [6.282, 8.071, 20.49], [5.723, 2.399, 25.514], [2.915, 9.407, 25.465], [3.896, 7.468, 19.757], [1.632, 5.758, 21.408], [8.052, 4.061, 21.344], [10.099, 9.464, 19.634], [0.127, 6.149, 20.165], [1.01, 0.449, 20.18], [4.58, 2.772, 15.084], [7.902, 0.83, 21.44], [2.87, 4.154, 23.501], [2.92, 5.906, 25.455], [2.917, 2.409, 25.463], [9.537, 5.9, 23.988], [0.648, 9.606, 17.923], [0.692, 6.584, 15.762], [4.12, 5.965, 21.874], [9.533, 9.402, 23.992], [6.868, 0.646, 25.091], [9.143, 7.515, 19.765], [5.726, 5.899, 25.511], [4.287, 5.902, 23.983], [9.297, 5.87, 21.838], [0.149, 4.15, 23.703], [5.812, 8.834, 15.652], [1.006, 8.102, 20.484], [1.624, 4.153, 25.089], [4.282, 9.403, 23.99], [5.722, 9.399, 25.518], [2.87, 0.66, 23.508], [2.78, 1.324, 16.737], [6.932, 6.539, 15.227], [1.028, 5.586, 18.57], [10.081, 0.533, 15.546], [9.193, 2.057, 15.742], [2.908, 9.002, 15.568], [6.637, 4.295, 16.266], [0.1, 2.323, 20.037], [9.028, 5.188, 17.342], [8.269, 2.372, 14.376], [9.183, 1.014, 19.839], [8.461, 6.258, 13.679], [3.392, 9.343, 18.18], [4.254, 8.585, 16.618], [6.568, 5.829, 18.393], [5.587, 6.864, 13.593], [3.808, 2.813, 16.574], [7.43, 0.59, 16.22], [4.272, 6.896, 16.797], [5.0, 2.672, 17.911], [8.422, 8.4, 16.021], [7.374, 9.544, 16.952], [0.426, 8.714, 15.438], [1.411, 2.915, 21.072], [7.058, 3.544, 19.476], [10.458, 3.354, 15.739], [6.266, 0.428, 20.322], [4.323, 4.307, 19.891], [7.542, 4.296, 17.743]]}, "structure_after_r2SCAN": {"cell_angstrom": [10.5, 10.5, 31.0], "elements": "O O Si O O Si O O O O Si Si O Si O O Si Si Si O Si O O O Si Si O O O O Si Si O O O O Si O O O O O Si O Si Si O Si O O O O Si O O O O O O O O Si O Si Si Si O O Si O O O O O Hf O O O O O O Hf Hf Hf Hf O Hf Hf O O O O O O O Hf O Hf O O O O O O Hf O Hf Hf O O Hf O Hf O O O O O Hf Hf Hf O O Hf O O O Hf O O O Hf Hf O O Hf O O O O Hf Hf O O O La O O Mo O O Mo O O O O O Mo O O Mo O O O O Mo La O O O O O Mo", "tags": "10011100110111100111001010010100011010000001010000110001011001111111010121122121211112211111222221211221122211222122111111112222111221221211222211111111111111111111111111111", "positions_angstrom": [[1.209, 5.418, 12.008], [4.109, 6.675, 7.609], [1.584, 4.051, 8.132], [9.06, 9.388, 12.364], [7.128, 5.59, 11.354], [1.596, 4.019, 11.269], [2.352, 7.379, 5.856], [8.678, 5.124, 7.749], [3.522, 2.032, 10.128], [8.781, 3.395, 9.817], [1.629, 8.667, 6.576], [8.505, 5.685, 12.168], [0.672, 7.917, 12.758], [1.62, 8.761, 9.771], [6.752, 0.008, 12.355], [1.655, 8.47, 8.202], [7.398, 9.168, 8.665], [1.816, 6.905, 12.106], [8.129, 10.446, 11.539], [4.367, 0.881, 19.722], [3.836, 0.393, 6.434], [2.869, 3.189, 7.664], [3.075, 7.028, 13.08], [0.127, 3.354, 7.968], [4.588, 7.404, 12.573], [7.943, 5.652, 6.385], [7.91, 9.407, 5.565], [0.118, 8.953, 10.351], [6.96, 10.434, 7.745], [2.186, 7.504, 10.634], [5.672, 6.67, 8.028], [6.789, 10.482, 6.124], [5.194, 10.15, 5.884], [2.464, 10.118, 10.01], [4.568, 9.05, 12.43], [5.534, 3.272, 6.79], [9.965, 8.251, 11.666], [0.074, 8.82, 6.088], [6.182, 8.06, 8.724], [6.534, 6.389, 6.697], [7.602, 4.289, 5.513], [2.514, 9.981, 6.182], [3.943, 3.288, 6.434], [5.058, 10.432, 10.305], [9.007, 8.393, 6.291], [5.208, 10.451, 11.927], [3.984, 0.674, 8.039], [2.973, 6.073, 6.603], [8.116, 2.613, 7.416], [3.692, 1.853, 5.68], [0.47, 2.856, 11.317], [1.841, 4.367, 9.713], [9.042, 3.619, 8.263], [3.614, 4.779, 5.78], [7.008, 1.477, 5.48], [4.777, 6.544, 11.171], [8.846, 6.849, 5.738], [2.879, 3.494, 12.112], [9.002, 4.133, 12.242], [8.65, 8.45, 7.889], [5.913, 5.393, 8.997], [3.73, 0.532, 9.592], [8.788, 1.418, 11.496], [9.354, 2.916, 11.252], [4.127, 2.696, 11.473], [5.733, 5.319, 10.645], [9.318, 6.827, 11.277], [5.239, 3.818, 11.081], [7.038, 2.917, 6.25], [7.862, 9.745, 10.095], [1.665, 5.462, 7.354], [4.58, 1.406, 12.387], [0.994, 5.879, 25.666], [9.844, 2.338, 22.028], [3.52, 4.161, 21.592], [8.634, 7.62, 23.657], [5.914, 0.624, 23.852], [1.384, 2.32, 18.606], [8.678, 2.368, 25.612], [6.305, 9.112, 18.136], [0.988, 2.379, 25.671], [5.347, 9.479, 20.037], [3.275, 7.56, 21.558], [1.201, 4.953, 16.866], [5.876, 6.082, 20.148], [0.987, 9.381, 25.673], [7.386, 4.119, 25.239], [8.474, 7.49, 21.534], [9.417, 9.408, 21.789], [4.465, 9.207, 21.866], [8.939, 9.597, 18.492], [7.368, 5.683, 21.468], [8.634, 4.117, 23.654], [8.678, 9.365, 25.618], [5.913, 4.124, 23.849], [2.136, 7.63, 25.244], [0.663, 0.627, 23.855], [2.664, 0.422, 18.612], [3.384, 7.636, 23.657], [4.677, 2.544, 21.952], [10.221, 3.968, 20.107], [8.634, 0.616, 23.659], [5.913, 7.628, 23.851], [8.801, 2.628, 17.521], [5.79, 2.335, 20.247], [0.661, 7.629, 23.857], [4.798, 2.375, 24.138], [7.384, 7.62, 25.242], [7.285, 2.49, 21.796], [3.128, 4.19, 16.738], [2.134, 0.629, 25.247], [8.683, 5.864, 25.612], [10.049, 2.374, 24.141], [6.805, 8.057, 20.677], [6.237, 2.373, 25.666], [3.429, 9.381, 25.617], [4.419, 7.444, 19.913], [2.159, 5.72, 21.522], [8.571, 4.035, 21.476], [10.63, 9.433, 19.772], [0.654, 6.121, 20.292], [1.531, 0.42, 20.343], [5.081, 2.777, 15.21], [8.425, 0.801, 21.586], [3.385, 4.127, 23.653], [3.434, 5.879, 25.607], [3.432, 2.382, 25.615], [10.051, 5.873, 24.14], [1.176, 9.597, 18.082], [1.133, 6.568, 15.877], [4.639, 5.941, 22.033], [10.047, 9.376, 24.144], [7.383, 0.619, 25.244], [9.667, 7.492, 19.909], [6.241, 5.873, 25.663], [4.801, 5.876, 24.135], [9.831, 5.839, 21.978], [0.663, 4.124, 23.855], [6.16, 8.972, 15.746], [1.536, 8.062, 20.621], [2.139, 4.127, 25.242], [4.797, 9.377, 24.142], [6.236, 9.372, 25.67], [3.384, 0.633, 23.66], [3.332, 1.307, 16.9], [7.064, 6.606, 15.247], [1.538, 5.555, 18.684], [10.498, 0.473, 15.734], [9.607, 2.003, 15.91], [3.274, 8.994, 15.746], [7.137, 4.404, 16.356], [0.625, 2.286, 20.196], [9.543, 5.173, 17.525], [8.749, 2.319, 14.503], [9.698, 0.988, 19.984], [8.504, 6.226, 13.662], [3.9, 9.329, 18.353], [4.677, 8.625, 16.737], [7.048, 5.851, 18.54], [5.609, 6.922, 13.672], [4.312, 2.82, 16.705], [7.87, 0.574, 16.404], [4.776, 6.925, 16.85], [5.507, 2.729, 18.044], [8.753, 8.338, 16.102], [7.843, 9.51, 17.117], [0.848, 8.697, 15.548], [1.933, 2.886, 21.236], [7.561, 3.58, 19.632], [10.885, 3.289, 15.955], [6.798, 0.403, 20.453], [4.826, 4.289, 20.051], [8.012, 4.348, 17.855]]}, "run_times": ["melt and quench of 2 cells with the learned potential PET-MAD, 64 runs (173 atoms): 2,351 to 5,609 s each on 4 vCPUs (AMD EPYC, Intel Xeon).", "r²SCAN relaxation, 127 runs (173 atoms): 161 to 933 s each on 16 vCPUs (AMD EPYC, Intel Xeon).", "HSE06 single point, 4 runs (173 atoms): 524 to 1,061 s each on 16 vCPUs (AMD EPYC, Intel Xeon)."]}